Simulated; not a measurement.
{"formula": "YAu", "space_group": "Pm-3m", "property": "relaxed structure and ground state", "method": {"name": "r²SCAN+rVV10", "program": "dft", "spin_orbit_shift_from": {"band gap": "r²SCAN+rVV10+SOC", "formation energy": "r²SCAN+rVV10+SOC"}, "in_general": "The crystal is relaxed with density functional theory in a plane-wave PAW code, using r²SCAN+rVV10, with spin. That is r²SCAN, a meta-GGA functional, with the nonlocal rVV10 term for dispersion forces. DFT starts from a learned potential's guess (PET-MAD or PET-OMat) where that lies near the starting structure, and from the starting structure too where the guess goes far. A few collinear magnetic orders are tried wherever a moment survives, and the relaxation keeps the starting symmetry unless such an order lowers it. All this is at 0 K, for perfectly ordered crystals, without zero-point energy, spin–orbit coupling or a Hubbard U."}, "values": {"volume_Å3_per_atom": 22.72, "density_g_per_cm3": 10.45, "formation_energy_eV_per_atom": -0.903, "cohesive_energy_eV_per_atom": 4.98, "band_gap_eV": 0.0, "formation_energy_with_spin_orbit_eV_per_atom": -0.931, "band_gap_with_spin_orbit_eV": 0.0, "magnetic_order": "none"}, "structure": {"cell": {"a": 3.568}, "sites": [["Y", "1a", 0, 0, 0], ["Au", "1b", 0.5, 0.5, 0.5]], "relaxed_in": "r²SCAN+rVV10", "starting_structure": "a measured one from the Crystallography Open Database", "before_relaxation": {"space_group": "Pm-3m", "cell": {"a": 3.559}, "sites": [["Y", "1a", 0, 0, 0], ["Au", "1b", 0.5, 0.5, 0.5]]}}, "measured": ["Measured at an unlisted temperature: a = 3.559 Å (Chao et al., Journal of Applied Physics, 1963; COD 1510318). The relaxed volume is 0.8% larger."], "notes_on_the_results": {"notes": ["Relaxed YAu: space group Pm-3m, 2 atoms in the primitive cell, 22.72 Å³ per atom, 10.45 g/cm³", "Neighbours: Y has 8 Au at 3.09 Å and 6 Y at 3.57 Å. Au has 8 Y at 3.09 Å and 6 Au at 3.57 Å.", "Formation energy: −0.903 eV per atom, from hcp Y (space group P6_3/mmc, ferromagnetic in r²SCAN+rVV10, unlike the real metal; the moments lower it by about 40 meV per atom) and fcc Au (space group Fm-3m).", "Magnetism: no moments. No lower state came from starting with parallel or opposed spins.", "Band gap (r²SCAN+rVV10): none, so it is a metal. The density of states at the Fermi level, averaged over about 0.1 eV, is 0.50 per eV per atom.", "In r²SCAN+rVV10 it is a metal with spin–orbit coupling and without it. The coupling lowers the density of states at the Fermi level by 0.02 per eV per atom, to 0.48.", "In r²SCAN+rVV10 the coupling lowers the formation energy by 0.028 eV per atom, to −0.931."]}, "run_times": {"this_calculation": ["r²SCAN+rVV10 single point, 10 runs: from 1 s (2 atoms, 1,372 k-points, light settings) to 10 s (4 atoms, 864 k-points, spin-polarised, light settings) on 4 vCPUs (AMD EPYC), summing to 42 s.", "r²SCAN+rVV10 relaxation, 2 runs (2 atoms): 8 s (2,048 k-points, 5 steps) and 9 s (4,394 k-points, 4 steps) on 4 vCPUs (AMD EPYC).", "r²SCAN+rVV10 single point with band energies (2 atoms, 11×11×11 k-mesh, bands at 176 k-points): 3 s on 4 vCPUs (AMD EPYC).", "r²SCAN+rVV10 single point with density of states (2 atoms, 3,456 k-points): 5 s on 4 vCPUs (AMD EPYC).", "r²SCAN+rVV10+SOC single point with density of states (2 atoms, 3,456 k-points): 7 s on 16 vCPUs (AMD EPYC).", "Together these used 6.3 vCPU-minutes."]}}